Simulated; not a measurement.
{"formula": "V2Se3", "space_group": "C2/c", "property": "orbital make-up of the electronic states", "method": {"name": "r²SCAN, with Löwdin's projections of the states", "program": "our DFT code", "known_error": "In our tests on 61 crystals, our DFT code and VASP agreed within 0.05 eV on a centre and 1 point on a share nine times in ten, but another choice of orbitals often changes a share by 10 to 60% of itself, and typically moves a centre by 0.1 eV, or by 0.3 for an early metal's d and 0.7 for a metal's p."}, "notes": ["Our DFT code projects the states on free atoms' orbitals, made orthogonal by Löwdin's method, and our own script averages over energy, so counts and shares are approximate.", "A shell's centre is the mean energy of the middle 80% of its filled states, over all its element's atoms, and its marks are the means around their 10% and 90% points. Its count includes its share of the bonds, so a formally empty shell has one too.", "Energies are from the Fermi level, and states are counted down to −17 eV. A shell may have gaps between its marks, so its centre is a mean and needn't be a level. Weight in a distant band can pull a mark far out, and the centre too.", "Densities of states are of both spins, and are converged to about 5%, except beside narrow peaks and in dips. Those at the Fermi level are averaged over about 0.1 eV, so beside a steep edge they take in its tail.", "The rest of the states lies in shells that aren't named, such as most elements' outer s, or in no orbital, as between the atoms. Most metals' empty p shells aren't projected on, so their neighbours' counts and shares take in part of that weight.", "These states are calculated without spin–orbit coupling, which would split Se 4p.", "The remaining notes are on the crystal's structure and ground state.", "Without a U, r²SCAN can turn an insulating sulfide or selenide with moments into a metal, as r²SCAN did GaV₄S₈ in our tests, though most such metals had no gap in HSE06 either.", "r²SCAN can give a metal moments that are too large, or that the real one lacks, and can choose the wrong order.", "r²SCAN's large moments on V made several metals' volumes over 5% too large in our tests."], "structure": {"cell": {"a": 11.203, "b": 6.223, "c": 6.904, "beta": 123.8}, "sites": [["V", "8f", 0.08, 0.2343, 0.0132], ["Se", "4e", 0, 0.4269, 0.25], ["Se", "8f", 0.1697, 0.0858, 0.7725]], "relaxed_in": "r²SCAN", "starting_structure": "a calculated one from the Alexandria database"}, "values": {"filled_shells": {"V 3d": {"electrons_per_atom": 3.7, "centre_eV": -2.0, "lower_mark_eV": -5.0, "upper_mark_eV": -0.5}, "Se 4p": {"electrons_per_atom": 4.6, "centre_eV": -3.43, "lower_mark_eV": -5.4, "upper_mark_eV": -1.5}}, "states_at_the_fermi_level_per_eV_per_atom": 0.23, "mean_states_per_eV_per_atom_in_ranges_from_the_fermi_level": {"−1.5 to 0 eV": 0.65, "−0.3 to 0 eV": 0.33, "0 to 0.3 eV": 0.39, "0 to 1.5 eV": 0.49}, "shares_at_the_fermi_level_percent": {"V 3d": 66, "Se 4p": 31, "the rest": 4}, "states_at_the_fermi_level_per_eV_per_atom_of_its_element": {"V 3d": 0.38, "Se 4p": 0.12}}, "ground_state": {"method": "r²SCAN", "program": "our DFT code", "energy_above_hull_meV_per_atom": 33, "magnetic_order": "ferromagnetic"}, "notes_on_the_results": {"notes": ["Within 1.5 eV of the Fermi level the density of states, per eV and atom and averaged over about 0.1 eV, is highest (1.09) at −0.95 eV. It stays above half of that from −1.38 to −0.43 eV. Within 1.5 eV of the Fermi level it is lowest (0.23) at the Fermi level.", "The remaining notes are on the crystal's structure and ground state.", "Another structure of this formula, one built by analogy in space group P-1, lies 29 meV per atom below the crystal."]}, "run_times": {"this_property": ["Our DFT code, r²SCAN single point with density of states (10 atoms, 8×8×8 k-mesh, 14×14×14 k-mesh for the density of states, spin-polarised): 2.3 min on 16 vCPUs (Intel Xeon)."]}}